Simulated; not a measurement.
{"formula": "Na2HfTe3O12", "space_group": "R-3m", "property": "relaxed structure and formation energy", "method": {"name": "r²SCAN", "program": "our DFT code", "known_error": "On oxides and halides in our tests, it missed measured formation enthalpies by 0.07 eV per atom and volumes by 1% on average. Its competing phases and elements may have used any of our builds. Put on one zero, their energies agreed within 0.13 meV per atom in nine of ten, but about one magnetic run in fifty ended in another state."}, "notes": ["A learned potential took the relaxation's first steps, and DFT finished it. No distortion of lower symmetry was looked for, except any that an order of spins or orbitals brings, so the crystal may be unstable against one.", "The values with spin–orbit coupling rest on a further run, with no atom moved. All the others leave it out. In our tests on six compounds, our DFT code and VASP differed by 0.01 eV per atom on average in the coupling's effect on the formation energy.", "The hull is built from a list of measured and predicted phases of these elements, in the same method. Most of those were relaxed by a learned potential and then loosely by DFT, which in a few left the potential's cell as it was.", "In our tests the cohesive energies of 22 transition metals missed by 0.4 eV per atom on average, and a compound carries its elements' errors in proportion.", "A label such as O1 counts that element's sites, in the structure's order.", "The formation energy is relative to bcc Na, hcp Hf, trigonal Te and O₂ molecules.", "Our list of phases has no other structure of this formula, so none was compared.", "The gap in r²SCAN is typically 20 to 30% too narrow, by our tests."], "values": {"formation_energy_eV_per_atom": -1.666, "energy_above_hull_meV_per_atom": 29, "cohesive_energy_eV_per_atom": 4.41, "band_gap_eV": 2.43, "gap_is_direct": false, "least_direct_gap_eV": 2.82, "density_g_per_cm3": 4.87, "volume_Å3_per_atom": 15.13, "magnetic_order": "none", "formation_energy_with_spin_orbit_eV_per_atom": -1.653, "band_gap_with_spin_orbit_eV": 2.44, "least_direct_gap_with_spin_orbit_eV": 2.83, "dimensions_of_bonding": 3, "is_polar": false, "nearest_neighbours_Å": {"Te–O": 1.88, "Hf–O": 2.06, "Na–O": 2.58}, "neighbours": {"Na": "6 O (3 at 2.58 and 3 at 2.66 Å)", "Hf": "6 O at 2.06 Å [HfO₆ octahedron]", "Te": "6 O (2 at 1.88 and 4 at 1.94 Å) [TeO₆ octahedron, angles 85 to 95°]", "O1": "2 Te at 1.94 Å (137° apart) and 1 Na at 2.66 Å", "O2": "1 Te at 1.88 Å, 1 Hf at 2.06 Å (Te–O–Hf 137°) and 1 Na at 2.58 Å"}, "lowest_mixture_of_other_formulas": [{"formula": "Na2Te2O7", "space_group": "Imma", "share_of_atoms": 0.611, "formation_energy_eV_per_atom": -1.382, "structure_is_from": "the Materials Project"}, {"formula": "HfTeO5", "space_group": "C2/c", "share_of_atoms": 0.389, "formation_energy_eV_per_atom": -2.186, "structure_is_from": "Alexandria"}], "energy_above_that_mixture_meV_per_atom": 29}, "structure": {"cell": {"a": 7.215, "c": 18.122}, "sites": [["Na", "6c", 0, 0, 0.3083], ["Hf", "3a", 0, 0, 0], ["Te", "9d", 0.5, 0, 0.5], ["O", "18h", 0.1281, 0.8719, 0.1909], ["O", "18h", 0.1351, 0.8649, 0.9346]], "relaxed_in": "r²SCAN", "before_relaxation": {"source": "a calculated one from the Alexandria database", "space_group": "R-3m", "cell": {"a": 7.298, "c": 18.245}, "sites": [["Na", "6c", 0, 0, 0.31], ["Hf", "3a", 0, 0, 0], ["Te", "9d", 0.5, 0, 0.5], ["O", "18h", 0.1291, 0.8709, 0.1926], ["O", "18h", 0.1344, 0.8656, 0.9352]]}}, "notes_on_the_results": {"notes": ["Through its 6 O, Na shares faces with 3 Te, and corners with 3 Hf. Through its 6 O, Hf shares corners with 6 Na and 6 Te. Through its 6 O, Te shares faces with 2 Na, and corners with 2 Hf and 4 Te (Te–O–Te 137°).", "No moments survive from a start with parallel spins.", "The band gap is indirect, from a point near k = (0.2, 0, 1.4) to Γ. The least direct gap lies at Γ. Here k is in the reciprocal axes of the conventional cell."]}, "run_times": {"relaxation_and_ground_state": ["The learned potential PET-MAD, first guess at the structure, which DFT may not use (18 atoms): 8 s on 4 vCPUs (AMD EPYC).", "Our DFT code, r²SCAN single point, 3 runs (18 atoms): from 9 s (3×3×3 k-mesh) to 19 s (50 k-points, spin-polarised) on 4 vCPUs (Intel Xeon), summing to 44 s.", "Our DFT code, r²SCAN relaxation (18 atoms, 50 k-points, 5 steps): 11 s on 4 vCPUs (Intel Xeon).", "Our DFT code, r²SCAN single point with band energies, 3 runs (18 atoms, 50 k-points): from 16 s (bands at 21 k-points) to 27 s (bands at 33 k-points) on 4 vCPUs (Intel Xeon), summing to 63 s.", "Our DFT code, r²SCAN+SOC single point with band energies (18 atoms, 3×3×3 k-mesh, bands at 9 k-points): 9 s on 16 vCPUs (Intel Xeon).", "Together these used 11 vCPU-minutes."]}}